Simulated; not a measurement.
{"formula": "Na9U3Si4O20F2", "space_group": "P2/m", "property": "relaxed structure and formation energy", "method": {"name": "r²SCAN+U (U = 1 eV on uranium)", "program": "dft", "known_error": "On oxides and halides of Ce and uranium in our tests, it missed measured formation enthalpies by 0.04 eV per atom on average."}, "notes": ["A learned potential took the relaxation's first steps, and DFT finished it. No distortion of lower symmetry was looked for, except any that an order of spins or orbitals brings, so the crystal may be unstable against one.", "The values with spin–orbit coupling rest on a further run, with no atom moved and the spins started along c. All the others leave it out.", "The hull is built from a list of measured and predicted phases of these elements, in the same method. Most of those were relaxed by a learned potential and then loosely by DFT, which in a few left the potential's cell as it was.", "The energies of the metals with a U, and of O₂, F₂ and Cl₂, each have a shift that is fitted to measured formation enthalpies.", "In our tests on fluorides of Cr and Co, the method favoured the metal's higher valence by about 0.2 eV per metal atom, which bears on the energy above the hull.", "A label such as Na1 counts that element's sites, in the structure's order.", "Our list of phases has no other structure of this formula, so none was compared.", "The moments on uranium are the spins alone, without the orbital moment, which opposes the spin and is usually as large or larger. The real moments on uranium, and their order, may be quite different, or they may vanish.", "Uranium has no stable isotope, so this crystal is radioactive.", "Its band edges weren't searched for again with spin–orbit coupling, so its gap with that may be too wide. Its two gaps alone don't show whether spin–orbit coupling has inverted the bands.", "The formation energy isn't corrected for spin–orbit coupling.", "In our tests on UO₂, CeO₂ and CeF₃, the gap in r²SCAN+U was about 1 to 3 eV too narrow (against the measured gaps in Chen and Kaltsoyannis, J. Phys. Chem. C 126, 11426, 2022; Lukens et al., Chemical Science, 2023; and Itoh et al., Journal of Luminescence, 2009).", "With spin–orbit coupling a gap in r²SCAN+U is usually too narrow, unless the bands are inverted, so it needn't be nearer the real one than the gap without.", "r²SCAN+U can choose the wrong magnetic order, or give one to a crystal that really has none."], "caution": "Some of these results are doubtful; see the notes after them.", "structure": {"cell": {"a": 5.866, "b": 7.391, "c": 11.811, "beta": 95.08}, "sites": [["Na", "1a", 0, 0, 0], ["Na", "2j", 0.5, 0.248, 0], ["Na", "2k", 0, 0.2725, 0.5], ["Na", "2l", 0.5, 0.274, 0.5], ["Na", "2n", 0.2822, 0.5, 0.7209], ["U", "1b", 0, 0.5, 0], ["U", "2m", 0.2878, 0, 0.713], ["Si", "4o", 0.2022, 0.2828, 0.2366], ["O", "2m", 0.2638, 0, 0.5545], ["O", "2m", 0.3154, 0, 0.8706], ["O", "2n", 0.1938, 0.5, 0.2597], ["O", "2n", 0.2612, 0.5, 0.9137], ["O", "4o", 0.0115, 0.2059, 0.6984], ["O", "4o", 0.1745, 0.2517, 0.1013], ["O", "4o", 0.4481, 0.2158, 0.297], ["F", "2n", 0.2555, 0.5, 0.5334]], "relaxed_in": "r²SCAN+U (U = 1 eV on uranium)", "before_relaxation": {"source": "a calculated one from the Materials Project", "space_group": "P2/m", "cell": {"a": 5.947, "b": 7.484, "c": 12.046, "beta": 95.28}, "sites": [["Na", "1a", 0, 0, 0], ["Na", "2j", 0.5, 0.2393, 0], ["Na", "2k", 0, 0.2675, 0.5], ["Na", "2l", 0.5, 0.269, 0.5], ["Na", "2n", 0.2857, 0.5, 0.7193], ["U", "1b", 0, 0.5, 0], ["U", "2m", 0.2861, 0, 0.717], ["Si", "4o", 0.2025, 0.2852, 0.2353], ["O", "2m", 0.263, 0, 0.5579], ["O", "2m", 0.3129, 0, 0.8757], ["O", "2n", 0.2007, 0.5, 0.2632], ["O", "2n", 0.2531, 0.5, 0.9148], ["O", "4o", 0.0115, 0.2063, 0.7034], ["O", "4o", 0.1714, 0.2641, 0.0993], ["O", "4o", 0.4484, 0.2133, 0.29], ["F", "2n", 0.2562, 0.5, 0.5334]]}}, "values": {"formation_energy_eV_per_atom": -2.927, "energy_above_hull_meV_per_atom": 0, "band_gap_eV": 0.67, "gap_is_direct": true, "least_direct_gap_eV": 0.67, "density_g_per_cm3": 4.53, "volume_Å3_per_atom": 13.42, "magnetic_order": "ferromagnetic", "kind_of_order_is_decided_in_this_method": false, "net_moment_μB_per_formula_unit": 1.0, "band_gap_with_spin_orbit_eV": 0.41, "dimensions_of_bonding": 3, "is_polar": false, "nearest_neighbours_Å": {"Si–O": 1.61, "U–O": 1.85, "Na–F": 2.21, "Na–O": 2.29}, "neighbours": {"Na1": "6 O (4 at 2.39 and 2 at 2.50 Å) [NaO₆ octahedron, angles 78 to 102°]", "Na2": "6 O (2 at 2.34, 2 at 2.49 and 2 at 2.56 Å) [NaO₆ octahedron, angles 75 to 104°]", "Na3 and Na4": "2 F at 2.26 Å and 4 O at 2.39 to 2.59 Å [NaF₂O₄ octahedron, angles 68 to 107°]", "Na5": "1 F at 2.21 Å and 7 O (1 at 2.29 and 6 at 2.65 to 3.06 Å) [distorted NaFO₇ hexagonal bipyramid]", "U1": "6 O (2 at 1.91 and 4 at 2.37 Å, the nearest two 180° apart) [UO₆ octahedron, uneven bonds, angles 79 to 101°; 2 more O at 3.17 Å]", "U2": "6 O (2 at 1.85 to 1.87 and 4 at 2.22 to 2.23 Å, the nearest two 179° apart) [UO₆ octahedron, uneven bonds, angles 86 to 94°]", "Si": "4 O (1 at 1.61 and 3 at 1.63 Å) [SiO₄ tetrahedron, angles 103 to 114°]", "O1": "1 U at 1.87 Å and 4 Na (2 at 2.57 and 2 at 2.59 Å)", "O2 and O4": "1 U at 1.85 to 1.91 Å and 3 Na at 2.29 to 2.56 Å", "O3": "2 Si at 1.63 Å (160° apart) and 2 Na at 2.82 and 3.06 Å", "O5": "1 Si at 1.63 Å, 1 U at 2.22 Å and 2 Na at 2.39 and 2.69 Å", "O6 and O7": "1 Si at 1.61 to 1.63 Å, 2 Na at 2.34 to 2.65 Å and 1 U at 2.23 to 2.37 Å", "F": "5 Na (1 at 2.21 and 4 at 2.26 Å)"}, "shortest_distances_of_other_pairs_Å": {"Na–Na": 2.93, "Si–Si": 3.21, "Na–Si": 3.34, "U–Si": 3.35, "Na–U": 3.47}, "lowest_mixture_of_other_formulas": [{"formula": "Na2USiO6", "space_group": "P4_2/m", "share_of_atoms": 0.526, "formation_energy_eV_per_atom": -2.905, "structure_is_by_analogy": true}, {"formula": "Na2Si2O5", "space_group": "P2_1/c", "share_of_atoms": 0.237, "formation_energy_eV_per_atom": -2.81, "structure_is_from": "the Materials Project"}, {"formula": "NaUO3", "space_group": "Pnma", "share_of_atoms": 0.132, "formation_energy_eV_per_atom": -3.117, "structure_is_from": "the Materials Project"}, {"formula": "NaF", "space_group": "Fm-3m", "share_of_atoms": 0.105, "formation_energy_eV_per_atom": -2.962, "structure_is_from": "the Materials Project"}], "energy_above_that_mixture_meV_per_atom": -10}, "measured": ["Measured at an unlisted temperature, in space group P-1: a = 5.789 Å, b = 7.423 Å, c = 12.092 Å, α = 90.75°, β = 96.09° and γ = 90.90° (Inorganic Chemistry, 2013; COD 4335252). The relaxed volume is 1.3% smaller. The relaxed crystal is more symmetric than the measured one: its cell's shape differs by strains of up to 2.4%, and its atoms are displaced by up to 0.08 Å."], "notes_on_the_results": {"notes": ["The lowest orders that were compared lie within 1 meV per magnetic atom of each other, so in this method the crystal would order only below about 10 K, if at all, unless other pairs of spins couple more strongly.", "Through its 4 to 7 O and 0 to 2 F, each Na shares edges with 4 to 6 Na, 2 U and 0 to 4 Si, and corners with 0 to 4 Na, 0 to 2 U and 0 to 4 Si. Through its 6 O, U1 shares edges with 6 Na, and corners with 2 Na and 4 Si. Through its 6 O, U2 shares edges with 6 Na, and corners with 3 Na and 4 Si. Through its 4 O, Si shares edges with 2 Na, and corners with 4 Na, 3 U and 1 Si (Si–O–Si 160°).", "The formation energy is relative to bcc Na, uranium's fitted energy, diamond Si, O₂'s fitted energy and F₂'s fitted energy.", "The relaxed crystal is itself among the listed phases, one from the Materials Project, and the Materials Project or the COD lists a sample in its space group.", "The magnetic order is undecided, since the lowest states are too close to rank with confidence.", "Occupations of the f shells' natural orbitals, out of 1 for each spin, with U = 1 eV on uranium: U1, majority 1.00, 0.45, 0.17 × 2, 0.07, 0.06, 0.03 and minority 0.38, 0.16 × 2, 0.07, 0.05, 0.03, 0.00; U2, 0.51, 0.23, 0.22, 0.15, 0.11, 0.07, 0.00 in both spins. These 5f orbitals are found without spin–orbit coupling, which would mix them, so the real states are combinations of them.", "The electrons with a U may settle in several states, and this is the lowest that a search found in this cell.", "The band gap is direct, at Γ. Both edges of the gap belong to the majority spin. The valence bands are as high at the zone-boundary point k = (0.5, 0, −0.5), to within 0.01 eV. Here k is in the reciprocal axes of the conventional cell."]}, "run_times": {"relaxation_and_ground_state": ["The learned potential PET-OMat, first guess at the structure, which DFT may not use (38 atoms): 9 s on 4 vCPUs (Intel Xeon).", "r²SCAN+U single point, 23 runs: from 8 s (38 atoms, 30 k-points, light settings) to 6.6 min (76 atoms, 48 k-points, spin-polarised) on 16 vCPUs, summing to 26 min.", "r²SCAN+U search for the lowest filling of the orbitals, 2 runs (38 atoms, 6 k-points, spin-polarised, light settings): 39 s to 3.7 min each on 4 vCPUs (AMD EPYC).", "r²SCAN+U relaxation, 3 runs (38 atoms): from 48 s (90 k-points, 2 steps) to 12 min (80 k-points, spin-polarised, 15 steps) on 16 vCPUs (AMD EPYC), summing to 19 min.", "r²SCAN+U single point with band energies, 3 runs (38 atoms, spin-polarised): from 52 s (30 k-points, bands at 12 k-points) to 2.2 min (96 k-points, bands at 35 k-points) on 16 vCPUs (AMD EPYC), summing to 5.3 min.", "r²SCAN+U+SOC single point with band energies (38 atoms, 30 k-points, bands at 12 k-points): 7.4 min on 16 vCPUs (AMD EPYC).", "Together these used 16 vCPU-hours."]}}